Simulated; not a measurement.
{"title": "AlCl₃(g) → AlCl₂* + Cl*, at two bonded surface atoms (bare Al and bare N) on AlN(10-10)", "sort": "dissociative adsorption", "process": "epitaxy on AlN from the vapour, or its doping, pretreatment or contamination", "equation": "AlCl₃(g) → AlCl₂* + Cl*", "surface": "AlN(10-10): the unreconstructed m-plane. It is clean. The site is two bonded surface atoms (Al and N), which are bare. In the equation, * marks a group on the surface.", "molecules": ["aluminium trichloride"], "series": [{"series": "dissociative adsorption, as the reaction changes (crystal: AlN; face: (10-10); cover of the other sites: none; at two bonded surface atoms (bare Al and bare N))", "what_changes": "the reaction", "here": "AlCl₃(g) → AlCl₂* + Cl*"}, {"series": "dissociative adsorption, as the crystal changes (reaction: AlCl₃(g) → AlCl₂* + Cl*; face: (10-10); cover of the other sites: none; site: two bonded surface atoms)", "what_changes": "the crystal", "here": "AlN, at two bonded surface atoms (bare Al and bare N)"}, {"series": "dissociative adsorption, as the face changes (reaction: AlCl₃(g) → AlCl₂* + Cl*; crystal: AlN; cover of the other sites: none)", "what_changes": "the face", "here": "(10-10), at two bonded surface atoms (bare Al and bare N)"}, {"series": "dissociative adsorption, as the site changes (reaction: AlCl₃(g) → AlCl₂* + Cl*; crystal: AlN; face: (10-10); cover of the other sites: none)", "what_changes": "the site", "here": "at two bonded surface atoms (bare Al and bare N)"}], "method": {"slab": "The slab has 6 atomic layers, and was built at the bulk's r²SCAN+rVV10 lattice constants. Its lowest two layers are held, as is the underside's ending of H. The top's reconstruction and cover were chosen, and weren't tested against others. For this record DFT relaxed all but the 48 held atoms of the slab's 112 (Al₄₈N₄₈H₁₆), in a periodic cell of 12.42 by 9.95 Å at 90° (1.23 nm²) that is 25 Å high.", "dft": "Plane-wave PAW DFT in our DFT code, with a cutoff of 510 eV (around which the plane waves fade out), a 2×2 mesh of k-points shifted from Γ by 0.5 and 0.5 of a step, Gaussian smearing of 0.02 eV and a dipole correction. Each gas is one molecule in a box, at the same cutoff. Structures were converged on r²SCAN+rVV10's own forces, to 0.03 eV/Å unless a doubt says otherwise, by our optimiser, in which a learned potential only chooses the next point. Each energy is then a single point with a search for lower electronic states, magnetic ones included. The values in HSE06-D3(BJ), rev-vdW-DF2, RPBE and ωB97M-V are such single points on r²SCAN+rVV10's structures, and not those methods' own minima or saddles. RPBE has no dispersion term, so can put a state that dispersion binds, as it does a large adsorbed molecule, far too high.", "search": "Paths were searched with the potential PET-MAD (PET-MAD-S 1.6, learned from r²SCAN without spin), with D3(BJ) added. From 2 choices of reacting atoms it relaxed 111 poses with the bonds half made, tried to climb from 17 of them to saddles, and drove the bonds from 10 other starts, and found 18 paths, repeats included. The choices were of these sorts: AlCl₂ goes to the Al atom and Cl to the N atom; AlCl₂ goes to the N atom and Cl to the Al atom. 2 of the lowest paths were then tried in DFT. The record gives one that runs downhill from the gas if there is one, and otherwise the lowest, preferring those without side reactions. Each saddle has a negative curvature in DFT, and was followed down on both sides. A lower path, or another reaction altogether, may exist. Any barrier between the gas and the path's start wasn't searched for in DFT.", "zero_point_terms": "They are harmonic, from the vibrations of 10 atoms at and around the reacting bonds, with all the others held. Each is for r²SCAN+rVV10's own states, and needn't suit a method whose value is between others.", "warnings": "The optimiser's points go through the program's interface for dynamics, which can warn of a trajectory's energy whenever the search jumps to an unrelated structure. A real change of electronic state at a given structure shows against its single point, and is then listed as a doubt."}, "known_errors": ["This sort of step missed our check against measurements. Against 3 measured activation energies of hydrides' and HCl's sticking on Si(001) and Ge(001), with zero-point terms added and the lowest of our mechanisms for each, r²SCAN+rVV10 was off by 0.33 eV on average (98% of their mean size), and too low in each. On the same structures the error was 0.26 eV (77%) in HSE06-D3(BJ), 0.21 eV (62%) in rev-vdW-DF2, 0.19 eV (57%) in RPBE. An apparent activation energy of sticking is only a rough measure of the saddle's energy from the gas.", "In 94 random steps of this kind, a second search with two to four times the tries found a path more than 0.1 eV lower, or one with no barrier, in 6, where barriers averaged 1.0 eV. Six slower ones hadn't ended, and neither search can find a mechanism that wasn't among its routes.", "On our structures, mostly of non-metals, VASP's single points repeated 133 of r²SCAN+rVV10's barriers to 0.008 eV on average (1% of their mean size), and 159 reaction energies to 0.012 eV (1%). A finer k-mesh moved such values by under 0.01 eV on average (under 1%), and by 0.17 eV at most.", "Energies are electronic ones, extrapolated to no smearing, with no zero-point, thermal or entropy terms and no spin–orbit coupling. They hold for this slab and coverage, and the slab's size wasn't varied for this case."], "reacting_bonds": {"site_and_mechanism": "AlCl₂ goes to the N atom and Cl to the Al atom", "bonds_to_form": ["Al113–N6", "Cl114–Al2"], "bonds_to_break": ["Al113–Cl114"]}, "outcome": "One saddle was found on the path.", "values": [{"quantity": "barrier", "definition": "The energy of the saddle less that of the adsorbed complex. The path itself starts 0.16 eV above the latter, and no barrier between those two was calculated.", "eV": {"r²SCAN+rVV10": 0.24, "HSE06-D3(BJ)": 0.26, "rev-vdW-DF2": 0.24, "RPBE": 0.09, "ωB97M-V": 0.27}, "agreement": "The slab's 4 methods with dispersion span 0.03 eV, or 13% of r²SCAN+rVV10's value.", "zero_point_term_to_add_eV": {"r²SCAN+rVV10": 0.01}}, {"quantity": "saddle's energy from the gas", "definition": "The energy of the saddle less that of the reactants apart. It's negative where the saddle lies below the gas's level.", "eV": {"r²SCAN+rVV10": -4.03, "HSE06-D3(BJ)": -4.39, "rev-vdW-DF2": -3.73, "RPBE": -2.77, "ωB97M-V": -4.13}, "agreement": "The slab's 4 methods with dispersion agree on the sign, and span 0.66 eV, or 16% of r²SCAN+rVV10's value. RPBE, without dispersion, has the same sign as r²SCAN+rVV10.", "zero_point_term_to_add_eV": {"r²SCAN+rVV10": 0.03}}, {"quantity": "reverse barrier", "definition": "The energy of the saddle less that of the path's end.", "eV": {"r²SCAN+rVV10": 0.35, "HSE06-D3(BJ)": 0.35, "rev-vdW-DF2": 0.34, "RPBE": 0.27, "ωB97M-V": 0.38}, "agreement": "The slab's 4 methods with dispersion span 0.04 eV, or 11% of r²SCAN+rVV10's value.", "zero_point_term_to_add_eV": {"r²SCAN+rVV10": 0.0}}, {"quantity": "adsorption energy", "definition": "The energy of the adsorbed complex less that of the reactants apart. It's negative where the gas binds, before it reacts. Only places near the reacting sites were searched.", "eV": {"r²SCAN+rVV10": -4.28, "HSE06-D3(BJ)": -4.66, "rev-vdW-DF2": -3.97, "RPBE": -2.86, "ωB97M-V": -4.4}, "agreement": "The slab's 4 methods with dispersion agree on the sign, and span 0.69 eV, or 16% of r²SCAN+rVV10's value. RPBE, without dispersion, has the same sign as r²SCAN+rVV10.", "zero_point_term_to_add_eV": {"r²SCAN+rVV10": 0.02}}, {"quantity": "reaction energy", "definition": "The energy of the path's end less that of the reactants apart. It's negative where the step releases energy. The product is the minimum in which this path ends, and may not be the lowest.", "eV": {"r²SCAN+rVV10": -4.38, "HSE06-D3(BJ)": -4.74, "rev-vdW-DF2": -4.07, "RPBE": -3.04, "ωB97M-V": -4.51}, "agreement": "The slab's 4 methods with dispersion agree on the sign, and span 0.67 eV, or 15% of r²SCAN+rVV10's value. RPBE, without dispersion, has the same sign as r²SCAN+rVV10.", "zero_point_term_to_add_eV": {"r²SCAN+rVV10": 0.03}}], "rate_constants": {"about": "log₁₀ of rates in s⁻¹ over one saddle at one site, by harmonic transition-state theory. Each takes its method's energies, and r²SCAN+rVV10's quantum vibrations of the atoms that the zero-point terms cover, with those under 50 cm⁻¹ raised to that. The spread is that of the methods with dispersion. It isn't the whole error, since tunnelling, other paths, anharmonic motion and the other atoms' entropy are left out. None is given where a barrier is too low for the theory, or from a molecule that the method binds by under 3kT. They haven't been checked against measurements, and aren't rates of growth or etching.", "tables": [{"of": "From the adsorbed complex over the saddle. The molecule can desorb instead, so this doesn't rank gases by how readily they react.", "rates": [{"celsius": 1100, "log10_per_second": {"r²SCAN+rVV10": 11.6, "HSE06-D3(BJ)": 11.5, "rev-vdW-DF2": 11.6, "RPBE": 12.2, "ωB97M-V": 11.5}, "spread_in_decades": 0.1}, {"celsius": 1350, "log10_per_second": {"r²SCAN+rVV10": 11.7, "HSE06-D3(BJ)": 11.7, "rev-vdW-DF2": 11.8, "RPBE": 12.2, "ωB97M-V": 11.7}, "spread_in_decades": 0.1}, {"celsius": 1600, "log10_per_second": {"r²SCAN+rVV10": 11.8, "HSE06-D3(BJ)": 11.8, "rev-vdW-DF2": 11.9, "RPBE": 12.3, "ωB97M-V": 11.8}, "spread_in_decades": 0.1}]}, {"of": "Backwards from the path's end over the saddle.", "rates": [{"celsius": 1100, "log10_per_second": {"r²SCAN+rVV10": 11.0, "HSE06-D3(BJ)": 11.0, "rev-vdW-DF2": 11.0, "RPBE": 11.3, "ωB97M-V": 10.9}, "spread_in_decades": 0.1}, {"celsius": 1350, "log10_per_second": {"r²SCAN+rVV10": 11.2, "HSE06-D3(BJ)": 11.2, "rev-vdW-DF2": 11.2, "RPBE": 11.4, "ωB97M-V": 11.1}, "spread_in_decades": 0.1}, {"celsius": 1600, "log10_per_second": {"r²SCAN+rVV10": 11.3, "HSE06-D3(BJ)": 11.3, "rev-vdW-DF2": 11.4, "RPBE": 11.5, "ωB97M-V": 11.3}, "spread_in_decades": 0.1}]}]}, "states": {"about": "All of these are r²SCAN+rVV10's, unless a key names another method. An atom's number is its place in the cell, and a bonded neighbour is any atom within about 1.3 times the sum of the covalent radii, which at a saddle can be a mere contact. Energies count from the surface before the step, with any arriving gas far away. An imaginary wavenumber is from DFT's curvature along a direction that the optimiser's model gave, so its size is a lower limit. A slab's gap and edges are those of the whole thin slab at its k-points, surface states and underside included, so they aren't the material's own. Those points omit Γ, so they can overstate even the slab's gap, and serve only to compare states. Where a molecule has no bound empty level, its LUMO is a state of its box. The dipole is the whole cell's, and is positive where its positive end is on top.", "in_order": [{"state": "the surface before the step", "is": "a minimum", "bonded_neighbours_Å": {"Al2": "N6 1.76, N22 1.84, N23 1.84", "N6": "Al2 1.76, Al26 1.83, Al27 1.83"}, "bader_charges_e": {"Al2": 2.43, "N6": -2.42}, "gap_eV": {"r²SCAN+rVV10": 3.45, "HSE06-D3(BJ)": 4.18}, "band_edges_from_the_vacuum_eV": {"r²SCAN+rVV10": {"highest_filled": -5.82, "lowest_empty": -2.37}, "HSE06-D3(BJ)": {"highest_filled": -6.3, "lowest_empty": -2.12}}, "dipole_e_Å": 0.98}, {"state": "the arriving gas", "is": "a molecule of AlCl₃", "lengths_Å": {"Al113–Cl114": 2.07}, "bonded_neighbours_Å": {"Al113": "Cl115 2.07, Cl116 2.07, Cl114 2.07", "Cl114": "Al113 2.07"}, "bader_charges_e": {"Al113": 2.44, "Cl114": -0.81}, "homo_lumo_gap_eV": {"r²SCAN+rVV10": 6.51, "HSE06-D3(BJ)": 7.14}}, {"state": "the adsorbed complex", "is": "a minimum off the path, the lowest that was found with the gas whole, which may lie at another site", "energy_eV": -4.28, "lengths_Å": {"Al113–Cl114": 2.4, "Al113–Al19": 2.44, "Al113–N14": 1.99}, "bonded_neighbours_Å": {"N14": "Al10 1.83, Al19 1.88, Al18 1.93, Al113 1.99", "Al19": "N47 1.80, N23 1.88, N15 1.88, N14 1.88", "Al113": "N14 1.99, N15 1.99, Cl116 2.22, Cl114 2.40, Cl115 2.41", "Cl114": "Al2 2.34, Al113 2.40"}, "bader_charges_e": {"N14": -2.48, "Al19": 2.49, "Al113": 2.48, "Cl114": -0.86, "sum over the atoms from the gas": -0.09}, "gap_eV": {"r²SCAN+rVV10": 3.19, "HSE06-D3(BJ)": 3.94}, "dipole_e_Å": 0.71, "other_bonds_since_the_reactants": "Al3–Cl115, N14–Al113 and N15–Al113 formed"}, {"state": "the path's start", "is": "a minimum", "energy_eV": -4.11, "lengths_Å": {"Al113–N6": 1.97, "Cl114–Al2": 2.24, "Al113–Cl114": 2.46}, "other_bonds_since_the_reactants": "N7–Al113 and Al10–Cl116 formed"}, {"state": "the saddle", "is": "a saddle", "energy_eV": -4.03, "lengths_Å": {"Al113–N6": 1.92, "Cl114–Al2": 2.15, "Al113–Cl114": 3.06}, "angles_deg": {"Cl114–Al113–N6": 74, "Al113–Cl114–Al2": 67}, "imaginary_wavenumber_per_cm": 40, "bonded_neighbours_Å": {"Al2": "N22 1.86, N23 1.88, N6 1.90, Cl114 2.15", "N6": "Al27 1.88, Al2 1.90, Al113 1.92, Al26 1.93", "Al113": "N6 1.92, N7 2.01, Cl115 2.11, Cl116 2.32", "Cl114": "Al2 2.15"}, "bader_charges_e": {"Al2": 2.5, "N6": -2.49, "Al113": 2.47, "Cl114": -0.84, "sum over the atoms from the gas": -0.07}, "gap_eV": {"r²SCAN+rVV10": 2.93, "HSE06-D3(BJ)": 3.73}, "dipole_e_Å": 0.38, "other_bonds_since_the_reactants": "N7–Al113 and Al10–Cl116 formed"}, {"state": "the path's end", "is": "a minimum", "energy_eV": -4.38, "lengths_Å": {"Al113–N6": 1.9, "Cl114–Al2": 2.33, "Al113–Cl114": 3.89}, "bonded_neighbours_Å": {"Al2": "N22 1.84, N23 1.89, N6 1.91, Cl114 2.33", "N6": "Al113 1.90, Al27 1.91, Al2 1.91, Al26 1.98", "Al113": "N7 1.89, N6 1.90, Cl116 2.15, Cl115 2.24", "Cl114": "Al2 2.33, Al1 2.53"}, "bader_charges_e": {"Al2": 2.49, "N6": -2.48, "Al113": 2.48, "Cl114": -0.86, "sum over the atoms from the gas": -0.09}, "gap_eV": {"r²SCAN+rVV10": 3.37, "HSE06-D3(BJ)": 4.11}, "dipole_e_Å": 0.76, "other_bonds_since_the_reactants": "Al1–Cl114, Al3–Cl115 and N7–Al113 formed"}]}, "structures": {"about": "Positions in Å of the reacting groups and the atoms that hold them, with the vacuum along +z. The slab is periodic in its plane, so two bonded atoms may be printed a cell apart. The minima and saddles are r²SCAN+rVV10's.", "the path's start": "Al1 1.57 2.58 13.55; Al2 4.70 2.46 13.69; Al3 7.70 2.52 13.53; N6 4.79 4.33 13.78; N7 7.58 4.32 13.84; Al10 4.70 7.54 13.72; N22 3.13 1.87 12.91; N23 6.20 1.85 12.79; Al26 3.14 4.93 13.01; Al27 6.19 4.96 12.72; Al113 6.11 4.49 15.24; Cl114 5.38 2.22 15.82; Cl115 7.25 4.59 17.05; Cl116 5.18 6.68 15.77", "the saddle": "Al1 1.57 2.57 13.56; Al2 4.65 2.44 13.76; Al3 7.71 2.54 13.54; N6 4.81 4.33 13.80; N7 7.59 4.35 13.84; Al10 4.72 7.54 13.69; N22 3.11 1.87 12.87; N23 6.19 1.87 12.84; Al26 3.14 4.91 13.02; Al27 6.19 4.96 12.70; Al113 6.11 4.58 15.19; Cl114 4.65 1.98 15.86; Cl115 7.01 4.04 17.02; Cl116 5.46 6.73 15.77", "the path's end": "Al1 1.66 2.55 13.73; Al2 4.56 2.43 13.75; Al3 7.70 2.49 13.67; N6 4.83 4.32 13.84; N7 7.63 4.36 13.74; Al10 4.68 7.59 13.54; N22 3.11 1.87 12.77; N23 6.16 1.87 12.89; Al26 3.14 4.91 13.01; Al27 6.20 4.96 12.67; Al113 6.29 4.48 15.06; Cl114 3.26 2.11 15.64; Cl115 6.86 2.53 16.00; Cl116 6.38 6.35 16.13"}, "run_times": ["relaxations with the learned potential PET-MAD and D3(BJ) (112 atoms): 51 s on 8 vCPUs (AMD EPYC).", "search for the step's paths with the learned potential PET-MAD and D3(BJ) (116 atoms): 3,130 s on 16 vCPUs (AMD EPYC).", "r²SCAN+rVV10 relaxation in our DFT code, with the learned potential PET-MAD choosing the steps, 4 runs (112 to 116 atoms): 53 to 107 s each on 16 vCPUs (AMD EPYC, Intel Xeon).", "r²SCAN+rVV10 single point in our DFT code, with a search for lower electronic states, 7 runs (112 to 116 atoms): 78 to 363 s each on 16 vCPUs (AMD EPYC, Intel Xeon).", "r²SCAN+rVV10 relaxation of a molecule in our DFT code, with the learned potential PET-MAD choosing the steps (4 atoms): 15 s on 8 vCPUs (AMD EPYC).", "r²SCAN+rVV10 single point of a molecule in our DFT code, with a search for lower electronic states (4 atoms): 17 s on 8 vCPUs (AMD EPYC).", "r²SCAN+rVV10 search for saddles and their ends in our DFT code, with the learned potential PET-MAD choosing the steps (116 atoms): 522 s on 16 vCPUs (Intel Xeon).", "rev-vdW-DF2 single point of a molecule in our DFT code, with a search for lower electronic states (4 atoms): 14 s on 8 vCPUs (AMD EPYC).", "RPBE single point of a molecule in our DFT code, with a search for lower electronic states (4 atoms): 5 s on 8 vCPUs (AMD EPYC).", "HSE06-D3(BJ) single point of a molecule in our DFT code, with a search for lower electronic states (4 atoms): 14 s on 8 vCPUs (AMD EPYC).", "ωB97M-V single point of a molecule in our DFT code, with a search for lower electronic states (4 atoms): 46 s on 8 vCPUs (AMD EPYC).", "rev-vdW-DF2 single point in our DFT code, with a search for lower electronic states (112 atoms): 79 s on 16 vCPUs (AMD EPYC).", "RPBE single point in our DFT code, with a search for lower electronic states (112 atoms): 56 s on 16 vCPUs (AMD EPYC).", "HSE06-D3(BJ) single point in our DFT code, with a search for lower electronic states (112 atoms): 18 s on one H200.", "ωB97M-V single point in our DFT code, with a search for lower electronic states (112 atoms): 44 s on one H200.", "rev-vdW-DF2 single points on 3 structures in our DFT code, with a search for lower electronic states (116 atoms): 498 s on 16 vCPUs (Intel Xeon).", "RPBE single points on 3 structures in our DFT code, with a search for lower electronic states (116 atoms): 133 s on 16 vCPUs (AMD EPYC).", "HSE06-D3(BJ) single points on 3 structures in our DFT code, with a search for lower electronic states (116 atoms): 58 s on one H100.", "ωB97M-V single points on 3 structures in our DFT code, with a search for lower electronic states (116 atoms): 126 s on one H100.", "r²SCAN+rVV10 force constants by finite differences in our DFT code, 4 runs (112 to 116 atoms): 480 to 2,025 s each on 16 vCPUs (AMD EPYC, Intel Xeon).", "r²SCAN+rVV10 force constants by finite differences in our DFT code (4 atoms): 72 s on 8 vCPUs (AMD EPYC)."]}